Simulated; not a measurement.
{"reaction": "Hf(OMe)3(OiPr) → HfH(OMe)3 + Me2CO", "what": "β-Hydride elimination from OiPr in isopropoxotrimethoxohafnium, in the gas", "ligands": {"OMe": "methoxo", "OiPr": "isopropoxo"}, "about": "Each species is calculated as one uncharged molecule in vacuum, in its lowest form found, whatever its form in a real solid, liquid or vapour. Molecules are chosen to fill series, and some have never been made.", "series": ["β-Hydride elimination from OiPr in M(OMe)3(OiPr), in the gas", "β-Hydride elimination from X in Hf(OMe)3X, in the gas", "β-Hydride elimination from OiPr in Hf(OiPr)Z3, in the gas"], "method": {"program": "The DFT code, in Gaussian basis sets, with all electrons and scalar relativity (X2C).", "structures": "Shapes, conformers and spins were searched with the learned potential OrbMol-v2. The lowest few of each spin were then relaxed in PBE0-D3(BJ), which also gave the harmonic vibrations. That used x2c-TZVPPall on C and H, and the energies' basis on other atoms.", "energies": "Single points on those structures, each with a search for lower electronic states, in x2c-TZVPPall (quadruple zeta from K on) with added diffuse functions, and with no counterpoise correction. Open shells are unrestricted, and so is a singlet where that lowers it. Each species has the spin that is lowest in ωB97M-V, which is the main method. ωB97M(2) is a double hybrid.", "CCSD(T)": "On restricted Hartree–Fock orbitals, in x2c-TZVPPall, plus MP2's change on going to x2c-QZVPPall with added diffuse functions. Hf to Hg instead have cc-pwCVTZ-PP and cc-pwCVQZ-PP, with core potentials. The valence is correlated, with any shells just under it, and the rest is frozen. It isn't extrapolated to a complete basis.", "thermal_terms": "An ideal gas at 1 bar, of rigid rotors with PBE0-D3(BJ)'s unscaled harmonic vibrations. The entropy of modes under about 100 cm⁻¹ is damped by Grimme's formula. Only one conformer counts, so entropies and free energies of floppy molecules are rough. All the methods share these terms, and the spin–orbit shift.", "charges_and_bond_orders": "Intrinsic charges and spin populations come from the DFT code's own form of intrinsic atomic orbitals, and bond orders are Wiberg–Mayer indices in similar orbitals.", "spin_orbit_coupling": "Its shift is that of self-consistent two-component PBE0, in a triple-zeta basis with spin–orbit core potentials on heavy atoms. A light degenerate radical has its first-order lowering instead, and a free F, Cl or Br atom has its hydride's shift plus that lowering (an atom's from the DFT code's built-in PBE atom)."}, "check_against_measurements": "This kind of step is unchecked, as the check had no such case. On 16 measured enthalpies of reductive elimination (of H2, CH4, SiH4 or a halogen, mostly from groups 13 and 14), ωB97M-V is off by a mean of 11 kJ/mol (3.7%), and passes the marks that were set beforehand.", "check_of_the_search": "Of 139 random reactions that were searched again, with 2.5 times the effort and other random starts, 0 of 263 species and 2 of 32 saddles came out over 4 kJ/mol lower. The largest fall in a barrier was 41 kJ/mol (13%). The reaction enthalpies moved by a mean of 0.1 kJ/mol (0.04%). That leaves out 1 whose repeat hadn't ended.", "products_less_reactants": {"enthalpy_at_298_K_kJ_per_mol": {"ωB97M-V": 206.4, "PBE0-D3(BJ)": 211.5, "r²SCAN-D4": 210.5, "ωB97M(2)": 210.9, "CCSD(T)": 221.4}, "agreement": "The 5 values agree on its sign. They span 15 kJ/mol, or 7% of ωB97M-V's.", "its_parts_kJ_per_mol": {"ωB97M-V electronic energy": 226.0, "spin–orbit shift": -0.3, "PBE0-D3(BJ) zero-point energy": -19.7, "heating to 298 K": 0.4}, "PBE0-D3(BJ)_entropy_at_298_K_J_per_mol_K": 167, "ωB97M-V_Gibbs_energy_at_1_bar_kJ_per_mol": {"298 K": 157, "500 K": 120, "700 K": 82}, "D3(BJ)_dispersion's_part_of_PBE0's_value_kJ_per_mol": 10.7}, "barrier": {"path": "One step, in the reactant's spin, in which a hydrogen moves from the ligand's β carbon to the centre, through a four-membered ring. No other mechanism was searched, and one may be faster.", "search": "It's the lowest found in 40 tries with the learned potential OrbMol-v2, refined in PBE0-D3(BJ). It was followed downhill to both sides in PBE0-D3(BJ) too.", "check_against_measurements": "This reaction counts as unchecked, as the check had too few cases like it. A check on 9 measured activation energies (of β-hydride elimination from alkyls of B, Al and Ga, and of the decay of SiH4, Si2H6 and GeH4) missed its marks, as only 5 gave a saddle in PBE0. With ωB97M-V added for such saddles, 9 of the same cases give one, and ωB97M-V is off by a mean of 10 kJ/mol (6.3%), and most on Si2H6, whose saddle lies under its products. Its changes between like molecules are 83% off, and too few are clear for a verdict.", "notes": ["In enthalpy the saddle lies below the separate products, so parting those takes more than this barrier."], "from_the_separate_reactants_to_the_saddle_without_tunnelling": {"enthalpy_at_298_K_kJ_per_mol": {"ωB97M-V": 176.6, "PBE0-D3(BJ)": 183.9, "r²SCAN-D4": 175.0, "ωB97M(2)": 181.7, "CCSD(T)": 192.9}, "agreement": "The 5 values agree on its sign. They span 18 kJ/mol, or 10% of ωB97M-V's.", "its_parts_kJ_per_mol": {"ωB97M-V electronic energy": 194.2, "spin–orbit shift": -0.1, "PBE0-D3(BJ) zero-point energy": -15.9, "heating to 298 K": -1.6}, "PBE0-D3(BJ)_entropy_at_298_K_J_per_mol_K": -13, "ωB97M-V_Gibbs_energy_at_1_bar_kJ_per_mol": {"298 K": 181, "500 K": 181, "700 K": 181}, "D3(BJ)_dispersion's_part_of_PBE0's_value_kJ_per_mol": -4.6}, "saddle_in_PBE0-D3(BJ)": {"imaginary_wavenumber_cm⁻¹": 93, "breaking": [{"bond": "C–H", "length_Å": 2.203, "order": 0.09}, {"bond": "Hf–O", "length_Å": 2.317, "order": 0.29}], "forming": [{"bond": "Hf–H", "length_Å": 1.909, "order": 0.65}], "moving_hydrogen's_intrinsic_charge_e": -0.39, "centre's_intrinsic_charge_e": 1.46, "atoms_Å": "Hf 0.000 0.000 0.000; C 3.032 -0.152 -1.048; O 1.678 0.131 -0.956; H 3.210 -1.011 -1.704; H 3.459 -0.380 -0.064; H 3.574 0.704 -1.466; C -1.946 1.405 -2.233; O -1.209 0.724 -1.282; H -2.758 0.777 -2.616; H -1.315 1.700 -3.078; H -2.390 2.310 -1.805; C -1.642 -2.764 0.044; O -0.788 -1.722 0.374; H -2.410 -2.445 -0.670; H -1.088 -3.598 -0.400; H -2.149 -3.139 0.940; C 1.651 1.581 3.121; C 0.970 0.313 2.718; C -0.098 -0.216 3.620; O 1.418 -0.375 1.794; H 2.272 1.361 3.996; H 2.287 1.944 2.318; H 0.926 2.340 3.409; H -0.443 1.289 1.337; H -0.620 -1.044 3.145; H -0.797 0.568 3.905; H 0.391 -0.578 4.532"}}, "rates": {"method": "Transition-state theory for this one path, with no tunnelling or recrossing. It's capped where the step or its reverse would outrun the collisions of hard spheres 5 Å across. It's the forward rate alone, in the high-pressure limit, so a small molecule at a reactor's pressure can be far slower, and a surface far faster. The rates aren't checked against measurements, and an error of 10 kJ/mol changes one 8-fold at 300 °C. The methods share their entropies, whose error can be tenfold too, and isn't in the spread.", "200 °C": {"log10_of_the_rate_per_s": {"ωB97M-V": -7.0, "PBE0-D3(BJ)": -7.8, "r²SCAN-D4": -6.8, "ωB97M(2)": -7.6, "CCSD(T)": -8.8}, "spread_across_methods_in_powers_of_ten": 2.0, "in_ωB97M-V": {"set_by": "the saddle", "ΔH_kJ_per_mol": 177, "log10_of_the_prefactor_of_exp(−ΔH/RT)_per_s": 12.5}}, "300 °C": {"log10_of_the_rate_per_s": {"ωB97M-V": -3.4, "PBE0-D3(BJ)": -4.1, "r²SCAN-D4": -3.3, "ωB97M(2)": -3.9, "CCSD(T)": -4.9}, "spread_across_methods_in_powers_of_ten": 1.6, "in_ωB97M-V": {"set_by": "the saddle", "ΔH_kJ_per_mol": 177, "log10_of_the_prefactor_of_exp(−ΔH/RT)_per_s": 12.7}}, "400 °C": {"log10_of_the_rate_per_s": {"ωB97M-V": -0.9, "PBE0-D3(BJ)": -1.5, "r²SCAN-D4": -0.8, "ωB97M(2)": -1.3, "CCSD(T)": -2.2}, "spread_across_methods_in_powers_of_ten": 1.4, "in_ωB97M-V": {"set_by": "the saddle", "ΔH_kJ_per_mol": 177, "log10_of_the_prefactor_of_exp(−ΔH/RT)_per_s": 12.8}}}, "species": [{"species": "Hf(OMe)3(OiPr)", "name": "isopropoxotrimethoxohafnium", "formula": "C6H16HfO4", "spin": "singlet", "starts_relaxed": {"by the learned potential": 40, "by DFT, until clearly higher": 3}, "in_PBE0-D3(BJ)": {"bonds_to_the_centre": [{"ligand": "OMe", "count": 3, "distances_Å": {"Hf–O": 1.916}, "bond_order": 0.96, "relaxed_force_constant_N_per_m": 406, "ligand's_intrinsic_charge_e": -0.39}, {"ligand": "OiPr", "count": 1, "distances_Å": {"Hf–O": 1.916}, "bond_order": 0.97, "relaxed_force_constant_N_per_m": 389, "ligand's_intrinsic_charge_e": -0.38}], "angles_degrees": {"O–Hf–O": [109, 110]}, "centre's_charge_e": {"intrinsic": 1.57, "Bader": 2.69}, "dipole_moment_D": 0.22, "highest_filled_level_eV": -7.45, "orbital_gap_eV": 7.18, "zero_point_energy_kJ_per_mol": 581.5, "entropy_at_298_K_J_per_mol_K": 598, "strongest_harmonic_infrared_bands_[cm⁻¹,km/mol]": [[488, 212], [1215, 596], [1230, 1374], [3000, 399], [3066, 243]], "atoms_Å": "Hf 0.000 0.000 0.000; C 0.312 -1.607 -2.865; O 0.169 -0.942 -1.660; H -0.608 -1.547 -3.456; H 0.541 -2.666 -2.701; H 1.125 -1.172 -3.457; C -0.077 -2.147 2.504; O -0.055 -1.250 1.451; H -0.063 -3.179 2.138; H -0.979 -2.014 3.110; H 0.793 -2.006 3.154; C -2.756 1.812 -0.026; O -1.610 1.038 -0.006; H -3.418 1.552 0.807; H -2.510 2.877 0.055; H -3.312 1.664 -0.959; C 1.928 3.451 0.756; C 2.512 2.062 0.579; C 3.216 1.578 1.833; O 1.504 1.165 0.224; H 1.203 3.452 1.574; H 2.711 4.177 0.988; H 1.419 3.770 -0.154; H 3.242 2.092 -0.241; H 4.039 2.244 2.100; H 3.618 0.575 1.682; H 2.514 1.544 2.669"}}, {"species": "HfH(OMe)3", "name": "hydridotrimethoxohafnium", "formula": "C3H10HfO3", "spin": "singlet", "starts_relaxed": {"by the learned potential": 32, "by DFT, until clearly higher": 1}, "in_PBE0-D3(BJ)": {"bonds_to_the_centre": [{"ligand": "H", "count": 1, "distances_Å": {"Hf–H": 1.851}, "bond_order": 0.82, "relaxed_force_constant_N_per_m": 164, "ligand's_intrinsic_charge_e": -0.36}, {"ligand": "OMe", "count": 3, "distances_Å": {"Hf–O": 1.904}, "bond_order": 1.02, "relaxed_force_constant_N_per_m": 418, "ligand's_intrinsic_charge_e": -0.36}], "angles_degrees": {"H–Hf–O": [105], "O–Hf–O": [113]}, "centre's_charge_e": {"intrinsic": 1.45, "Bader": 2.54}, "dipole_moment_D": 2.69, "highest_filled_level_eV": -7.58, "orbital_gap_eV": 7.27, "zero_point_energy_kJ_per_mol": 342.3, "entropy_at_298_K_J_per_mol_K": 470, "strongest_harmonic_infrared_bands_[cm⁻¹,km/mol]": [[576, 304], [1221, 1328], [1696, 309], [3013, 320], [3082, 204]], "atoms_Å": "Hf 0.000 0.000 0.000; H -0.645 -1.471 -0.921; C 1.922 -1.091 2.434; O 1.100 -0.710 1.383; H 2.919 -0.651 2.329; H 1.503 -0.771 3.393; H 2.029 -2.180 2.454; C -2.576 1.659 1.191; O -1.543 0.902 0.658; H -2.684 2.606 0.652; H -2.390 1.884 2.247; H -3.521 1.114 1.119; C 1.710 1.853 -2.109; O 0.972 1.016 -1.285; H 2.730 1.973 -1.730; H 1.768 1.435 -3.118; H 1.248 2.843 -2.174"}}, {"species": "Me2CO", "name": "acetone", "formula": "C3H6O", "smiles": "CC(C)=O", "spin": "singlet"}], "run_times": ["search over shapes, conformers and spins, with the learned potential OrbMol-v2, 3 runs (10 to 27 atoms): 17 to 207 s each on 4 vCPUs (AMD EPYC, Intel Xeon).", "PBE0-D3(BJ) relaxations and vibrations, in the DFT code (27 atoms): 578 s on 16 vCPUs (AMD EPYC).", "single points in four functionals, with PBE0's charges and bond orders, in the DFT code, 2 runs (27 atoms): 171 to 175 s each on 16 vCPUs (AMD EPYC).", "PBE0-D3(BJ) relaxations and vibrations, in the DFT code (17 atoms): 128 s on 8 vCPUs (AMD EPYC).", "single points in four functionals, with PBE0's charges and bond orders, in the DFT code (17 atoms): 82 s on 8 vCPUs (AMD EPYC).", "PBE0-D3(BJ) relaxations and vibrations, in the DFT code (10 atoms): 15 s on 4 vCPUs (AMD EPYC).", "single points in four functionals, with PBE0's charges and bond orders, in the DFT code (10 atoms): 29 s on 4 vCPUs (AMD EPYC).", "PBE0 single points without and with spin–orbit coupling, in the DFT code, 3 runs (17 to 27 atoms): 7 to 25 s each on 8 vCPUs (AMD EPYC).", "CCSD(T) in a triple-zeta basis, and MP2 in a quadruple-zeta one, in the DFT code (27 atoms): 38 s on one H100.", "CCSD(T) in a triple-zeta basis, and MP2 in a quadruple-zeta one, in the DFT code (17 atoms): 307 s on 16 vCPUs (AMD EPYC).", "PBE0 single points without and with spin–orbit coupling, in the DFT code (10 atoms): 5 s on 4 vCPUs (AMD EPYC).", "CCSD(T) in a triple-zeta basis, and MP2 in a quadruple-zeta one, in the DFT code (10 atoms): 11 s on 8 vCPUs (AMD EPYC).", "search for the saddle point, with the learned potential OrbMol-v2 (27 atoms): 752 s on 4 vCPUs (AMD EPYC).", "PBE0-D3(BJ) saddle search and vibrations, in the DFT code (27 atoms): 1,038 s on 16 vCPUs (AMD EPYC).", "CCSD(T) in a triple-zeta basis, and MP2 in a quadruple-zeta one, in the DFT code (27 atoms): 54 s on one H200."]}